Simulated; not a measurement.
{"formula": "CaScMg2Pd4", "space_group": "R-3m", "property": "relaxed structure and formation energy", "method": {"name": "r²SCAN", "program": "dft", "known_error": "On alloys and other crystals with few anions or none in our tests, it missed measured formation enthalpies by 0.05 eV per atom and volumes by 1.5% on average. Its competing phases and elements may have used any of our builds. Put on one zero, their energies agreed within 0.13 meV per atom in nine of ten, but about one magnetic run in fifty ended in another state."}, "notes": ["A learned potential took the relaxation's first steps, and DFT finished it. No distortion of lower symmetry was looked for, except any that an order of spins or orbitals brings, so the crystal may be unstable against one.", "The hull is built from a list of measured and predicted phases of these elements, in the same method. Most of those were relaxed by a learned potential and then loosely by DFT, which in a few left the potential's cell as it was.", "In our tests the cohesive energies of 22 transition metals missed by 0.4 eV per atom on average, and a compound carries its elements' errors in proportion.", "The states at the Fermi level are averaged over about 0.1 eV.", "A label such as Pd1 counts that element's sites, in the structure's order.", "Our list of phases has no other structure of this formula, so none was compared."], "structure": {"cell": {"a": 4.622, "c": 23.192}, "sites": [["Ca", "3a", 0, 0, 0], ["Sc", "3b", 0, 0, 0.5], ["Mg", "6c", 0, 0, 0.2479], ["Pd", "6c", 0, 0, 0.1289], ["Pd", "6c", 0, 0, 0.384]], "relaxed_in": "r²SCAN", "before_relaxation": {"source": "a calculated one from the Alexandria database", "space_group": "R-3m", "cell": {"a": 4.673, "c": 23.075}, "sites": [["Ca", "3a", 0, 0, 0], ["Sc", "3b", 0, 0, 0.5], ["Mg", "6c", 0, 0, 0.2488], ["Pd", "6c", 0, 0, 0.1297], ["Pd", "6c", 0, 0, 0.3819]]}}, "values": {"formation_energy_eV_per_atom": -0.729, "energy_above_hull_meV_per_atom": 40, "cohesive_energy_eV_per_atom": 3.97, "band_gap_eV": 0.0, "states_at_fermi_level_per_eV_per_atom": 0.43, "unenhanced_sommerfeld_coefficient_mJ_per_K2_per_mol_of_atoms": 1.01, "density_g_per_cm3": 6.49, "volume_Å3_per_atom": 17.88, "magnetic_order": "none", "dimensions_of_bonding": 3, "is_polar": false, "nearest_neighbours_Å": {"Sc–Pd": 2.69, "Mg–Pd": 2.76, "Ca–Pd": 2.92}, "neighbours": {"Ca": "8 Pd (6 at 2.92 and 2 at 2.99 Å) and 6 Mg at 3.32 Å", "Sc": "8 Pd (2 at 2.69 and 6 at 2.81 Å) [cube]", "Mg": "8 Pd at 2.76 to 3.16 Å, 3 Sc at 3.27 Å and 3 Ca at 3.32 Å", "Pd1": "4 Mg (1 at 2.76 and 3 at 2.85 Å), 3 Sc at 2.81 Å, 1 Ca at 2.99 Å and 6 Pd (3 at 3.19 and 3 at 3.23 Å)", "Pd2": "1 Sc at 2.69 Å, 4 Mg (3 at 2.79 and 1 at 3.16 Å), 3 Ca at 2.92 Å and 3 Pd at 3.23 Å"}, "lowest_mixture_of_other_formulas": [{"formula": "Ca2MgPd2", "space_group": "Immm", "share_of_atoms": 0.312, "formation_energy_eV_per_atom": -0.658, "structure_is_from": "the Materials Project"}, {"formula": "ScMg3Pd4", "space_group": "P4/mmm", "share_of_atoms": 0.25, "formation_energy_eV_per_atom": -0.777, "structure_is_from": "Alexandria"}, {"formula": "Sc2MgPd5", "space_group": "Pbam", "share_of_atoms": 0.25, "formation_energy_eV_per_atom": -0.883, "structure_is_by_analogy": true}, {"formula": "ScMg2Pd3", "space_group": "Cmmm", "share_of_atoms": 0.188, "formation_energy_eV_per_atom": -0.795, "structure_is_from": "Alexandria"}], "energy_above_that_mixture_meV_per_atom": 40}, "notes_on_the_results": {"notes": ["The formation energy is relative to fcc Ca, hcp Sc (ferromagnetic in r²SCAN, unlike the real metal; the moments lower that metal by about 40 meV per Sc atom), hcp Mg and fcc Pd (ferromagnetic in r²SCAN, unlike the real metal; the moments lower that metal by about 10 meV per Pd atom).", "No lower state came from starting with parallel spins."]}, "run_times": {"relaxation_and_ground_state": ["The learned potential PET-MAD, first guess at the structure, which DFT may not use (8 atoms): 10 s on 4 vCPUs (AMD EPYC).", "r²SCAN single point, 5 runs (8 atoms): from 6 s (64 k-points, spin-polarised) to 11 s (784 k-points) on 4 vCPUs (AMD EPYC), summing to 41 s.", "r²SCAN relaxation (8 atoms, 256 k-points, 5 steps): 30 s on 4 vCPUs (Intel Xeon).", "r²SCAN single point with band energies (8 atoms, 392 k-points, bands at 154 k-points): 7 s on 16 vCPUs (AMD EPYC).", "Together these used 7.3 vCPU-minutes."]}}